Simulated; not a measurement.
{"material": "amorphous SiO₂/largely crystalline HfO₂ with an oxide layer of 50% Ba and 50% Y, at 3.6×10¹⁴ cations/cm²", "family": "thinner and thicker dipole layers between amorphous silica and largely crystalline hafnia", "design": {"dopant": "Y", "codopant": "Ba", "share": 50, "cations": 4}, "added_cations_1e14_per_cm2": {"Ba": 1.81, "Y": 1.81}, "method": "Learned potentials made this structure. NEP89 quenched the two films, and PET-MAD relaxed them, and then, with every mass set to 25 u, melted the middle of the stack at 5000 K, held it at 3200 K for 4.5 ps, cooled it to 1400 K in 9 ps and then to 100 K, and relaxed it. r²SCAN at 500 eV (PAW, Γ point, dipole correction) then relaxed it for up to 12 steps, towards 0.12 eV/Å. Atoms tagged 0 stayed where the potentials put them, and those tagged 2 moved as one body. The undoped stacks' and crystalline oxides' values were calculated beforehand in the DFT code, with the same PAW files. A threshold shift is the vacuum step of a blank, which is the same stack with a layer of HfO₂, less this stack's. The blank's layer has as many cations as this one. What HSE06 adds to the blank is taken from a blank with eight. No cell was tested for whether bonds still join the silica to the hafnia.", "check_against_measurements": "At this dose the method failed its check. With La, Al and Y, mean shifts from the blank were 0.165 V off, where predicting no shift gives 0.166, though the three came out in the measured order. From the stack with no layer, which wasn't the check's zero, they were 0.05 V off. The measured values were interpolated or scaled from other doses, and the other elements and quantities are unchecked at this one. No measured shift was compared for Ba. Measured with Y alone, in other stacks: −0.14 V for 0.1 nm of its oxide, and −0.22 V for 0.7 nm (Zheng et al., IEEE Transactions on Electron Devices, 2022).", "limits": "There is no silicon channel, gate metal or fixed charge, and the layer was put at the interface by hand. The potentials have no explicit long-range electrostatics. PET-MAD's energies favour large dipoles more than r²SCAN's do, so it probably exaggerates differences between layers. The slab's free faces can set its gap. The melt's height is fixed by an assumed volume for each oxide, which the added thickness mostly repeats.", "note": "This is one small glass. Its step scatters from glass to glass by 0.6 to 1.2 V, depending on the layer, so only the mean of many is a prediction. A state's shares are as the DFT code divides it among the atoms, and another division would give other shares.", "zero_of_the_shifts": "The blank only adds HfO₂ to HfO₂, which should shift nothing, yet its vacuum step lies 0.21 ± 0.05 V from that of the stack with no layer, for an unknown cause. So the zero of these shifts is unsure by about that much, and those from the blank were mostly more negative than the measured ones.", "threshold_shift_of_all_cells_V": {"mean": -0.535, "standard_error": 0.074, "cells": 128, "mean_from_the_stack_with_no_layer": -0.322}, "r2SCAN": {"vacuum_step_hafnia_less_silica_eV": -0.78, "slab_gap_eV": 4.494, "highest_filled_state_shares": {"O": 0.95, "Si": 0.0, "Hf": 0.05, "Ba": 0.0, "Y": 0.0}, "lowest_empty_state_shares": {"O": 0.55, "Si": 0.04, "Hf": 0.27, "Ba": 0.02, "Y": 0.12}, "threshold_shift_V": -0.891, "largest_force_left_eV_per_angstrom": 0.112, "dopants": {"Ba": {"effective_coordination_number": 6.16, "oxygen_bond_angstrom": 2.855, "share_of_its_oxygens_on_Si": 0.67, "share_of_its_oxygens_on_Hf": 0.8}, "Y": {"effective_coordination_number": 5.19, "oxygen_bond_angstrom": 2.254, "share_of_its_oxygens_on_Si": 0.7, "share_of_its_oxygens_on_Hf": 0.5}}, "Si_O_Si_bridges": 40, "oxygens_on_one_Si": 16, "O_O_bonds": 0}, "structure_from_the_learned_potentials": {"cell_angstrom": [10.5, 10.5, 28.0], "elements": "O Si O O O O O O O O O O O Si Si Si O O Si Si O O O O Si Si O Si Si O Si O Si O O O O Si O Si Si O O O Si O O O O O Si O O O O O O O Si O Si O Si O O Si Si Si Si O O O Hf O O Hf Hf O O O O O O O O O O O O Hf O O O Hf O Hf O O O O O O Hf O Hf O O Hf Hf Hf O O Hf O O O Hf Hf O O O O Hf O Hf Hf O Hf O Hf O Hf O O Hf Hf O O O Hf O O O Hf O Ba Y O Y O O O Ba", "tags": "011001110001000011001101111100011001001110000010100101100001111000110011111211222221112122211112112122211122112122221122112121221122211222111212111111111", "positions_angstrom": [[9.02, 7.674, 6.052], [6.959, 7.13, 11.538], [3.247, 7.468, 10.558], [6.569, 7.898, 8.662], [5.704, 0.952, 7.704], [1.372, 9.345, 14.28], [7.9, 5.951, 12.049], [2.697, 10.219, 12.136], [7.184, 9.766, 6.114], [5.627, 4.313, 5.486], [6.888, 3.154, 7.371], [10.466, 5.649, 12.655], [9.786, 10.264, 6.012], [10.114, 6.482, 6.39], [3.222, 9.884, 6.332], [6.782, 3.162, 5.742], [6.327, 7.826, 12.865], [0.525, 0.766, 15.743], [4.653, 4.762, 6.752], [9.652, 3.538, 6.026], [5.911, 6.388, 10.483], [0.558, 7.177, 10.398], [3.261, 10.345, 7.884], [5.949, 2.405, 9.742], [3.011, 6.374, 11.724], [1.898, 7.842, 9.694], [1.715, 9.431, 9.632], [7.68, 0.312, 16.422], [9.175, 4.836, 8.648], [6.327, 1.685, 5.252], [5.993, 0.391, 6.18], [7.161, 10.479, 9.789], [2.705, 9.129, 13.295], [0.166, 2.249, 5.885], [3.303, 5.57, 6.327], [9.335, 8.088, 13.774], [5.41, 5.811, 7.718], [2.508, 6.942, 6.744], [6.156, 1.03, 11.994], [5.453, 2.31, 12.77], [7.61, 8.984, 9.321], [2.224, 7.022, 8.337], [3.272, 8.268, 6.252], [9.987, 6.098, 7.982], [8.67, 9.215, 6.542], [1.891, 0.118, 5.711], [7.915, 8.228, 10.74], [4.352, 3.371, 7.588], [8.282, 2.168, 11.004], [10.084, 5.055, 5.58], [0.534, 0.724, 6.414], [9.84, 4.706, 10.204], [1.067, 7.062, 6.033], [2.652, 1.376, 10.107], [5.823, 2.356, 14.365], [8.748, 9.251, 8.164], [8.274, 3.358, 5.171], [9.363, 3.619, 7.61], [5.638, 2.512, 8.177], [1.987, 5.237, 11.155], [6.923, 1.365, 10.592], [7.456, 10.035, 15.004], [0.406, 5.699, 11.117], [4.597, 10.316, 5.612], [0.81, 0.624, 8.044], [6.348, 6.304, 8.917], [2.55, 1.336, 11.791], [1.02, 9.719, 15.865], [2.168, 0.381, 8.934], [7.698, 5.417, 8.912], [2.272, 7.534, 12.842], [1.157, 1.817, 12.348], [9.312, 8.504, 18.076], [8.073, 7.911, 16.499], [8.468, 3.574, 13.825], [1.951, 0.709, 22.397], [2.023, 10.305, 18.838], [9.538, 6.539, 18.346], [3.7, 7.108, 22.828], [3.7, 9.915, 22.769], [7.199, 9.916, 22.777], [7.202, 1.858, 22.827], [3.701, 4.665, 22.774], [8.844, 10.432, 17.464], [6.994, 5.807, 18.611], [4.604, 6.082, 17.719], [8.94, 4.712, 20.821], [3.685, 3.596, 19.094], [8.949, 7.433, 21.013], [8.95, 0.711, 22.399], [5.449, 9.96, 20.815], [6.186, 3.633, 12.166], [1.869, 6.203, 18.218], [5.315, 9.927, 18.63], [0.466, 8.889, 19.129], [1.951, 5.96, 22.401], [8.914, 3.908, 16.863], [3.816, 0.749, 18.525], [8.939, 9.96, 20.815], [7.21, 3.395, 19.218], [7.198, 4.667, 22.782], [5.449, 4.711, 20.82], [5.452, 0.71, 22.401], [4.983, 8.614, 17.073], [5.532, 4.366, 18.605], [2.311, 9.588, 16.864], [3.7, 1.856, 22.827], [0.201, 3.296, 21.301], [8.101, 4.028, 11.991], [1.878, 4.344, 18.591], [1.948, 4.707, 20.819], [3.84, 2.117, 12.506], [3.702, 8.545, 21.298], [1.951, 2.181, 21.009], [5.451, 7.432, 21.016], [1.948, 9.956, 20.814], [3.125, 7.453, 17.406], [8.791, 4.804, 18.712], [0.198, 9.915, 22.767], [0.201, 7.108, 22.827], [0.069, 8.504, 16.318], [1.488, 3.334, 16.857], [0.201, 8.544, 21.297], [3.591, 8.706, 19.172], [7.2, 3.301, 21.304], [7.368, 3.365, 15.502], [7.202, 7.109, 22.829], [3.701, 3.296, 21.301], [0.036, 3.642, 19.088], [7.595, 8.124, 14.515], [0.202, 1.856, 22.826], [8.949, 5.962, 22.404], [5.453, 2.183, 21.015], [7.08, 8.621, 18.925], [6.398, 7.212, 17.359], [5.452, 5.961, 22.405], [8.951, 2.184, 21.013], [0.199, 4.666, 22.772], [6.272, 0.553, 17.196], [10.36, 2.205, 17.098], [0.724, 1.188, 18.487], [1.95, 7.43, 21.011], [6.344, 6.583, 15.362], [7.2, 8.55, 21.301], [4.044, 9.078, 14.123], [3.914, 1.74, 16.079], [4.498, 6.956, 14.287], [4.151, 5.749, 12.598], [0.558, 6.996, 14.335], [8.373, 1.707, 15.852], [2.637, 6.916, 15.553], [5.816, 3.639, 16.759], [9.641, 0.766, 13.198]]}, "structure_after_r2SCAN": {"cell_angstrom": [10.5, 10.5, 28.0], "elements": "O Si O O O O O O O O O O O Si Si Si O O Si Si O O O O Si Si O Si Si O Si O Si O O O O Si O Si Si O O O Si O O O O O Si O O O O O O O Si O Si O Si O O Si Si Si Si O O O Hf O O Hf Hf O O O O O O O O O O O O Hf O O O Hf O Hf O O O O O O Hf O Hf O O Hf Hf Hf O O Hf O O O Hf Hf O O O O Hf O Hf Hf O Hf O Hf O Hf O O Hf Hf O O O Hf O O O Hf O Ba Y O Y O O O Ba", "tags": "011001110001000011001101111100011001001110000010100101100001111000110011111211222221112122211112112122211122112122221122112121221122211222111212111111111", "positions_angstrom": [[9.02, 7.674, 6.052], [6.94, 7.042, 11.541], [3.264, 7.428, 10.536], [6.569, 7.898, 8.662], [5.704, 0.952, 7.704], [1.291, 9.065, 14.24], [7.846, 5.845, 12.098], [2.648, 10.091, 12.143], [7.184, 9.766, 6.114], [5.627, 4.313, 5.486], [6.888, 3.154, 7.371], [10.445, 5.401, 12.576], [9.786, 10.264, 6.012], [10.114, 6.482, 6.39], [3.222, 9.884, 6.332], [6.782, 3.162, 5.742], [6.286, 7.708, 12.867], [0.326, 0.326, 15.726], [4.653, 4.762, 6.752], [9.652, 3.538, 6.026], [5.894, 6.343, 10.471], [0.578, 7.118, 10.424], [3.261, 10.345, 7.884], [5.961, 2.395, 9.737], [3.051, 6.283, 11.66], [1.901, 7.82, 9.704], [1.703, 9.409, 9.623], [7.551, -0.166, 16.409], [9.175, 4.836, 8.648], [6.327, 1.685, 5.252], [5.993, 0.391, 6.18], [7.191, 10.448, 9.776], [2.648, 8.978, 13.283], [0.166, 2.249, 5.885], [3.303, 5.57, 6.327], [9.358, 7.82, 13.704], [5.41, 5.811, 7.718], [2.508, 6.942, 6.744], [6.111, 0.914, 11.919], [5.416, 2.145, 12.762], [7.624, 8.95, 9.333], [2.224, 7.022, 8.337], [3.272, 8.268, 6.252], [9.987, 6.098, 7.982], [8.67, 9.215, 6.542], [1.891, 0.118, 5.711], [7.907, 8.148, 10.743], [4.352, 3.371, 7.588], [8.271, 2.122, 11.022], [10.084, 5.055, 5.58], [0.534, 0.724, 6.414], [9.872, 4.648, 10.144], [1.067, 7.062, 6.033], [2.613, 1.336, 10.142], [5.776, 2.021, 14.34], [8.748, 9.251, 8.164], [8.274, 3.358, 5.171], [9.363, 3.619, 7.61], [5.638, 2.512, 8.177], [2.016, 5.16, 11.075], [6.922, 1.328, 10.572], [7.339, 9.523, 15.015], [0.43, 5.594, 11.063], [4.597, 10.316, 5.612], [0.81, 0.624, 8.044], [6.348, 6.304, 8.917], [2.495, 1.219, 11.822], [0.907, 9.32, 15.84], [2.168, 0.381, 8.934], [7.698, 5.417, 8.912], [2.293, 7.382, 12.794], [1.097, 1.656, 12.4], [9.223, 7.973, 18.027], [8.051, 7.314, 16.435], [8.444, 3.35, 13.904], [1.837, 0.072, 22.349], [1.908, 9.77, 18.811], [9.442, 6.012, 18.334], [3.586, 6.471, 22.781], [3.586, 9.278, 22.722], [7.085, 9.28, 22.729], [7.088, 1.221, 22.78], [3.587, 4.029, 22.727], [8.717, 9.912, 17.43], [6.889, 5.25, 18.526], [4.512, 5.549, 17.665], [8.827, 4.075, 20.773], [3.584, 3.016, 19.048], [8.836, 6.797, 20.965], [8.836, 0.075, 22.352], [5.335, 9.323, 20.768], [6.192, 3.491, 12.258], [1.778, 5.591, 18.097], [5.201, 9.337, 18.586], [0.388, 8.299, 19.062], [1.837, 5.323, 22.354], [8.821, 3.396, 16.875], [3.719, 0.168, 18.54], [8.826, 9.324, 20.767], [7.098, 2.833, 19.176], [7.085, 4.031, 22.735], [5.336, 4.075, 20.772], [5.338, 0.074, 22.353], [4.885, 8.06, 16.97], [5.423, 3.818, 18.576], [2.2, 9.179, 16.821], [3.586, 1.219, 22.779], [0.088, 2.66, 21.253], [8.118, 3.904, 12.097], [1.779, 3.753, 18.559], [1.834, 4.071, 20.771], [3.801, 1.988, 12.501], [3.589, 7.909, 21.25], [1.838, 1.544, 20.962], [5.337, 6.796, 20.968], [1.834, 9.32, 20.766], [3.032, 6.896, 17.385], [8.684, 4.286, 18.704], [0.084, 9.279, 22.719], [0.088, 6.471, 22.779], [0.002, 8.053, 16.249], [1.392, 2.734, 16.852], [0.087, 7.908, 21.249], [3.484, 8.105, 19.108], [7.087, 2.664, 21.256], [7.274, 2.961, 15.512], [7.088, 6.473, 22.782], [3.588, 2.66, 21.253], [-0.079, 3.059, 19.043], [7.637, 7.662, 14.478], [0.088, 1.22, 22.778], [8.835, 5.325, 22.356], [5.339, 1.547, 20.967], [6.962, 8.038, 18.846], [6.316, 6.66, 17.26], [5.338, 5.324, 22.357], [8.837, 1.548, 20.965], [0.086, 4.029, 22.724], [6.143, 0.023, 17.192], [10.219, 1.704, 17.142], [0.569, 0.607, 18.495], [1.837, 6.794, 20.964], [6.274, 6.1, 15.245], [7.086, 7.914, 21.253], [3.949, 8.977, 14.17], [3.875, 1.148, 16.023], [4.468, 6.832, 14.271], [4.182, 5.653, 12.539], [0.593, 6.715, 14.268], [8.188, 1.241, 15.824], [2.594, 6.557, 15.466], [5.702, 3.106, 16.744], [9.588, 0.438, 13.19]]}, "run_times": ["melt and quench of 2 cells with the learned potential PET-MAD, 64 runs (153 atoms): 1,870 to 5,090 s each on 4 vCPUs (AMD EPYC, Intel Xeon).", "r²SCAN relaxation, 128 runs (153 atoms): 103 to 1,250 s each on 16 vCPUs (AMD EPYC, Intel Xeon).", "HSE06 single point, 4 runs (153 atoms): 381 to 768 s each on 16 vCPUs (AMD EPYC, Intel Xeon)."]}